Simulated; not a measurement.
{"formula": "Nb2InC", "space_group": "P6_3/mmc", "property": "phonon spectrum", "method": {"name": "harmonic phonons by finite displacements in r²SCAN", "program": "The DFT code for the forces and phonopy 4.13 for the interpolation, with our own scripts for the force constants and sums", "known_error": "In our tests on crystals that r²SCAN makes metals without moments, the entropy at 298 K was typically 2% from the measured one and at worst 13% too low (13 crystals), the highest optical frequency at Γ, without any longitudinal shift, typically 4% and at worst 14% (14), and the zone's boundary wasn't tested."}, "notes": ["The force constants are from frozen waves at 8 distinct wavevectors, on a superlattice that is at least 12 Å across.", "The electrons are smeared by 0.15 eV, which weakens any anomaly that comes from the Fermi surface.", "The sums over the modes are given whether or not the crystal survives to each temperature, and leave out anharmonicity, thermal expansion and the electrons' part.", "The k-points can move a metal's low modes far: in our tests a denser mesh raised one by half in one metal, and made a large imaginary one real in another.", "An instability that the Fermi surface causes between the calculated wavevectors could be missed, as could a weak one to a uniform strain.", "The Debye temperature is that of a Debye spectrum with the same mean frequency, and can lie far from the usual one, which rests on the sound waves.", "The dispersion's lines are in the reciprocal axes of the conventional cell, and run from Γ up to the wave that doubles the primitive cell. A point with * is interpolated, which is least sure for the lowest branches, and can make a real mode imaginary."], "structure": {"cell": {"a": 3.179, "c": 14.454}, "sites": [["Nb", "4f", "1/3", "2/3", 0.5826], ["In", "2c", "1/3", "2/3", 0.25], ["C", "2a", 0, 0, 0]], "relaxed_in": "r²SCAN", "starting_structure": "a calculated one from the Materials Project"}, "values": {"has_imaginary_modes": false, "highest_frequency_cm-1": 624, "optical_frequencies_at_gamma_cm-1": [68, 68, 72, 72, 87, 87, 119, 136, 168, 168, 174, 174, 192, 266, 268, 576, 576, 623, 623, 624, 624], "frequencies_at_zone_boundary_cm-1": {"A": [41, 41, 41, 41, 67, 67, 83, 83, 83, 83, 171, 171, 171, 171, 173, 173, 268, 268, 576, 576, 623, 623, 623, 623], "M": [80, 81, 128, 138, 138, 140, 160, 164, 177, 179, 190, 198, 201, 203, 230, 237, 259, 261, 565, 566, 595, 596, 610, 615], "L": [80, 80, 132, 132, 139, 139, 162, 162, 178, 178, 193, 193, 201, 201, 233, 233, 260, 260, 565, 565, 596, 596, 612, 612]}, "dispersion_cm-1": {"(ζ, 0, 0)": {"ζ = 0": [0, 0, 0, 68, 68, 72, 72, 87, 87, 119, 136, 168, 168, 174, 174, 192, 266, 268, 576, 576, 623, 623, 624, 624], "ζ = 1/8*": [52, 56, 71, 76, 80, 93, 97, 100, 117, 129, 153, 167, 173, 177, 178, 198, 263, 265, 576, 577, 616, 616, 616, 618], "ζ = 1/4": [72, 77, 96, 103, 120, 122, 132, 133, 156, 158, 173, 179, 180, 189, 200, 212, 259, 260, 571, 573, 605, 607, 608, 611], "ζ = 3/8*": [78, 81, 123, 128, 136, 136, 154, 155, 170, 178, 180, 182, 199, 210, 225, 227, 257, 260, 568, 569, 597, 598, 609, 610], "ζ = 1/2": [80, 81, 128, 138, 138, 140, 160, 164, 177, 179, 190, 198, 201, 203, 230, 237, 259, 261, 565, 566, 595, 596, 610, 615]}, "(ζ, ζ, 0)": {"ζ = 0": [0, 0, 0, 68, 68, 72, 72, 87, 87, 119, 136, 168, 168, 174, 174, 192, 266, 268, 576, 576, 623, 623, 624, 624], "ζ = 1/6*": [82, 86, 104, 115, 123, 123, 150, 151, 157, 162, 174, 186, 195, 199, 203, 215, 255, 258, 573, 576, 602, 604, 604, 607], "ζ = 1/4": [100, 105, 128, 131, 132, 134, 171, 181, 182, 185, 190, 197, 221, 223, 224, 229, 245, 252, 574, 577, 600, 601, 602, 603], "ζ = 1/3*": [118, 118, 125, 127, 134, 134, 185, 185, 192, 192, 199, 203, 233, 233, 235, 235, 237, 245, 576, 579, 599, 599, 603, 603], "ζ = 1/2": [80, 81, 128, 138, 138, 140, 160, 164, 177, 179, 190, 198, 201, 203, 230, 237, 259, 261, 565, 566, 595, 596, 610, 615]}, "(0, 0, ζ)": {"ζ = 0": [0, 0, 0, 68, 68, 72, 72, 87, 87, 119, 136, 168, 168, 174, 174, 192, 266, 268, 576, 576, 623, 623, 624, 624], "ζ = 1/8*": [11, 11, 17, 64, 64, 75, 75, 86, 86, 111, 143, 168, 168, 174, 174, 191, 266, 268, 576, 576, 623, 623, 624, 624], "ζ = 1/4*": [21, 21, 34, 57, 57, 78, 78, 86, 86, 97, 154, 169, 169, 173, 173, 187, 267, 268, 576, 576, 623, 623, 623, 623], "ζ = 3/8*": [31, 31, 49, 49, 50, 81, 81, 82, 85, 85, 164, 170, 170, 172, 172, 181, 268, 268, 576, 576, 623, 623, 623, 623], "ζ = 1/2": [41, 41, 41, 41, 67, 67, 83, 83, 83, 83, 171, 171, 171, 171, 173, 173, 268, 268, 576, 576, 623, 623, 623, 623]}}, "density_of_states": {"bin_width_cm-1": 40, "percent_of_modes": [0, 4, 11, 17, 22, 12, 8, 0, 0, 0, 0, 0, 0, 0, 13, 12]}, "mean_frequency_cm-1": 274, "mean_frequency_by_element_cm-1": {"Nb": 200, "In": 120, "C": 574}, "debye_temperature_of_the_mean_frequency_K": 525, "widest_gap_cm-1": 297, "branch_groups": [{"branches": 18, "range_cm-1": [0, 268], "kinetic_energy_percent": {"Nb": 65, "In": 33}}, {"branches": 2, "range_cm-1": [565, 579], "kinetic_energy_percent": {"C": 94}}, {"branches": 4, "range_cm-1": [595, 624], "kinetic_energy_percent": {"C": 96}}], "zero_point_energy_meV_per_atom": 50.9, "vibrational_free_energy_meV_per_atom": {"50 K": 51, "100 K": 48, "200 K": 35, "298 K": 12, "600 K": -96, "1000 K": -296}, "vibrational_entropy_J_per_K_mol_atoms": {"50 K": 1.9, "100 K": 7.6, "200 K": 18.1, "298 K": 25.9, "600 K": 41.7, "1000 K": 54.0}, "isochoric_heat_capacity_J_per_K_mol_atoms": {"50 K": 4.8, "100 K": 11.9, "200 K": 18.1, "298 K": 20.9, "600 K": 23.7, "1000 K": 24.5}, "isochoric_specific_heat_at_298_K_J_per_g_K": 0.268, "mean_on_site_force_constant_N_per_m": {"Nb": 251, "In": 107, "C": 239}, "rms_displacement_along_one_axis_at_298_K_Å": {"Nb": 0.055, "In": 0.077, "C": 0.065}, "rms_displacement_along_one_axis_at_0_K_Å": {"Nb": 0.032, "In": 0.037, "C": 0.052}, "rms_displacement_by_axis_at_298_K_Å": {"Nb": {"c": 0.054, "perpendicular to c": 0.056}, "In": {"c": 0.062, "perpendicular to c": 0.083}, "C": {"c": 0.069, "perpendicular to c": 0.063}}}, "ground_state": {"method": "r²SCAN", "program": "dft", "energy_above_hull_meV_per_atom": 0, "magnetic_order": "none"}, "notes_on_the_results": {"notes": ["The zone's boundary is listed only where a wave doubles the cell. The softest mode there has 54% of its kinetic energy on Nb and 43% on In, and moves the atoms mostly perpendicular to c. In moves furthest."]}, "run_times": {"this_property": ["r²SCAN single point (8 atoms, 1,024 k-points): 16 s on 4 vCPUs (AMD EPYC).", "r²SCAN single point, 32 runs: from 23 s (8 atoms, 1,024 k-points) to 2.5 min (32 atoms, 256 k-points) on 16 vCPUs (AMD EPYC), summing to 44 min.", "phonopy, phonon spectrum and thermal properties from given force constants (8 atoms): 2 s on 4 vCPUs (AMD EPYC).", "phonopy, phonon density of states from given force constants (8 atoms): 2 s on 4 vCPUs (AMD EPYC).", "phonopy, phonon dispersion from given force constants (8 atoms): 1 s on 4 vCPUs (AMD EPYC).", "Together these used 12 vCPU-hours."]}}